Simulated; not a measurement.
{"formula": "Pd4SbAs", "space_group": "Cmc2_1", "property": "band gap", "method": {"name": "HSE06, without phonons or spin–orbit coupling, but for the values that name the coupling", "program": "dft", "known_error": "In our tests HSE06 closed several narrow gaps, of up to 0.3 eV, and an optical one of 0.75 eV. A zero can also be false where the real crystal has a lower symmetry."}, "caution": "The crystal's structure or ground state is in some doubt; see the notes after the results.", "structure": {"cell": {"a": 3.33, "b": 17.499, "c": 6.825}, "sites": [["Pd", "4a", 0, 0.0382, 0], ["Pd", "4a", 0, 0.1781, 0.4019], ["Pd", "4a", 0, 0.3258, 0.5434], ["Pd", "4a", 0, 0.4093, 0.1827], ["Sb", "4a", 0, 0.4402, 0.8069], ["As", "4a", 0, 0.2065, 0.7756]], "relaxed_in": "r²SCAN", "starting_structure": "a calculated one from the Open Quantum Materials Database"}, "values": {"band_gap_eV": 0.0, "band_gap_with_spin_orbit_eV": 0.0}, "ground_state": {"method": "r²SCAN", "program": "dft", "energy_above_hull_meV_per_atom": 31, "band_gap_eV": 0.0, "band_gap_with_spin_orbit_eV": 0.0, "magnetic_order": "none"}, "notes_on_the_results": {"notes": ["When HSE06 is made self-consistent with spin–orbit coupling, there is still no gap.", "The remaining notes are on the crystal's structure and ground state.", "Another structure of this formula, one from OQMD in space group Cmc2_1 too but with its atoms arranged differently, lies 30 meV per atom below the crystal."]}, "run_times": {"this_property": ["HSE06 single point with band energies (12 atoms, 80 k-points, bands at 11 k-points): 74 s on 16 vCPUs (Intel Xeon).", "r²SCAN+SOC single point with band energies (12 atoms, 144 k-points, with a search for the band edges over many further k-points): 88 s on 16 vCPUs (Intel Xeon).", "HSE06+SOC single point with band energies (12 atoms, 80 k-points, bands at 5 k-points): 6.8 min on 32 vCPUs (Intel Xeon).", "Together these used 4.4 vCPU-hours."]}}